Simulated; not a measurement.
{"formula": "Ag3AsSe4", "space_group": "I-42m", "property": "shifts of the vibrations at Γ with pressure", "method": {"name": "harmonic modes at Γ, from force constants by displacements in r²SCAN+rVV10, in cells with 2% less and more volume, with the shape and atoms relaxed", "program": "The DFT code, with our own scripts for the modes and their slopes", "known_error": "In our only test on a metal, Sb, the slope was nearly twice the measured one, while in 14 insulators without moments, half of 62 measured slopes, all under 10 cm⁻¹ per GPa, were met within 0.4."}, "notes": ["A Grüneisen parameter is −d ln ν/d ln V, and a slope is that times the frequency over the bulk modulus, both at zero pressure and 0 K.", "A line whose frequency is imaginary or zero is given no shift.", "Under 50 cm⁻¹ neither a Grüneisen parameter nor a slope counts as a value, since a small error in the forces can change them much.", "In our tests, two codes' Grüneisen parameters differed by up to 0.15 for lines above 170 cm⁻¹, and mostly by up to 0.4 for those from 90 to 150, and none under 90 was compared. For a line near 90 cm⁻¹ that pressure softens fast, they were −5.9 and −4.4.", "A negative frequency is an imaginary one.", "The k-points can move a metal's low modes far: in our tests a denser mesh raised one by half in one metal, and made a large imaginary one real in another.", "The remaining notes are on the crystal's structure and ground state.", "r²SCAN+rVV10 puts Cu's and Ag's filled d levels too high, so such a compound's gap is typically 0.6 to 1.1 eV too narrow, and can close."], "caution": "Some of these results are doubtful; see the notes after them.", "values": {"highest_mode_slope_cm-1_per_GPa": null, "highest_mode_gruneisen_parameter": null, "least_gruneisen_parameter_of_modes_from_50_cm-1": null, "modes": [{"frequency_cm-1": -24, "symmetry": "E", "allowed_in": "Raman and infrared", "gruneisen_parameter": null, "slope_cm-1_per_GPa": null, "kinetic_energy_and_motion": "Ag 68%, Se 31%"}, {"frequency_cm-1": 29, "symmetry": "B1", "allowed_in": "Raman", "gruneisen_parameter": null, "slope_cm-1_per_GPa": null, "kinetic_energy_and_motion": "Ag 76%, Se 24%"}, {"frequency_cm-1": 54, "symmetry": "E", "allowed_in": "Raman and infrared", "gruneisen_parameter": null, "slope_cm-1_per_GPa": null, "kinetic_energy_and_motion": "Ag 64%, Se 23%"}, {"frequency_cm-1": 57, "symmetry": "B2", "allowed_in": "Raman and infrared", "gruneisen_parameter": null, "slope_cm-1_per_GPa": null, "kinetic_energy_and_motion": "Ag 75%"}, {"frequency_cm-1": 109, "symmetry": "E", "allowed_in": "Raman and infrared", "gruneisen_parameter": null, "slope_cm-1_per_GPa": null, "kinetic_energy_and_motion": "Ag 68%, Se 23%"}, {"frequency_cm-1": 122, "symmetry": "B2", "allowed_in": "Raman and infrared", "gruneisen_parameter": null, "slope_cm-1_per_GPa": null, "kinetic_energy_and_motion": "Ag 64%, Se 25%"}, {"frequency_cm-1": 147, "symmetry": "B2", "allowed_in": "Raman and infrared", "gruneisen_parameter": null, "slope_cm-1_per_GPa": null, "kinetic_energy_and_motion": "Se 81%, Ag 16%"}, {"frequency_cm-1": 149, "symmetry": "A2", "allowed_in": "neither Raman nor infrared", "gruneisen_parameter": null, "slope_cm-1_per_GPa": null, "kinetic_energy_and_motion": "Se 100%"}, {"frequency_cm-1": 151, "symmetry": "A1", "allowed_in": "Raman", "gruneisen_parameter": null, "slope_cm-1_per_GPa": null, "kinetic_energy_and_motion": "Se 100%"}, {"frequency_cm-1": 155, "symmetry": "E", "allowed_in": "Raman and infrared", "gruneisen_parameter": null, "slope_cm-1_per_GPa": null, "kinetic_energy_and_motion": "Se 69%, Ag 30%"}, {"frequency_cm-1": 161, "symmetry": "E", "allowed_in": "Raman and infrared", "gruneisen_parameter": null, "slope_cm-1_per_GPa": null, "kinetic_energy_and_motion": "Se 71%, Ag 25%"}, {"frequency_cm-1": 188, "symmetry": "B1", "allowed_in": "Raman", "gruneisen_parameter": null, "slope_cm-1_per_GPa": null, "kinetic_energy_and_motion": "Se 76%, Ag 24%"}, {"frequency_cm-1": 191, "symmetry": "A1", "allowed_in": "Raman", "gruneisen_parameter": null, "slope_cm-1_per_GPa": null, "kinetic_energy_and_motion": "Se 100%"}, {"frequency_cm-1": 250, "symmetry": "E", "allowed_in": "Raman and infrared", "gruneisen_parameter": null, "slope_cm-1_per_GPa": null, "kinetic_energy_and_motion": "As 62%, Se 37%; stretches As–Se"}, {"frequency_cm-1": 257, "symmetry": "B2", "allowed_in": "Raman and infrared", "gruneisen_parameter": null, "slope_cm-1_per_GPa": null, "kinetic_energy_and_motion": "As 64%, Se 36%; stretches As–Se"}], "bulk_modulus_GPa": 55, "percent_change_of_axes_for_1_percent_of_volume": {"a": 0.3, "c": 0.4}}, "structure": {"cell": {"a": 5.969, "c": 11.518}, "sites": [["Ag", "2a", 0, 0, 0], ["Ag", "4d", 0, 0.5, 0.25], ["As", "2b", 0, 0, 0.5], ["Se", "8i", 0.2289, 0.2289, 0.3814]], "relaxed_in": "r²SCAN+rVV10", "starting_structure": "a guess, made by putting other elements into another crystal's structure, and relaxing or resizing it with learned potentials"}, "ground_state": {"method": "r²SCAN+rVV10", "program": "dft", "energy_above_hull_meV_per_atom": 58, "magnetic_order": "none"}, "notes_on_the_results": {"notes": ["If it's really a metal, free electrons largely hide the infrared lines.", "An imaginary frequency means that in r²SCAN+rVV10 the crystal would distort along that vibration. Moving the atoms along the vibration at 24i cm⁻¹ would lower the space group to Cm or C2, or further, depending on how its components are combined.", "No shift counts as a value, since the structure is unstable as calculated.", "Its harmonic spectrum, by frozen waves, has a mode of 24i cm⁻¹ at Γ, so the crystal may distort at 0 K, and all of this is for the undistorted structure.", "The remaining notes are on the crystal's structure and ground state.", "Another structure of this formula, one built by analogy with a form of Ag₃PSe₄, in space group Pmn2_1, lies 19 meV per atom below the crystal."]}, "run_times": {"this_property": ["r²SCAN+rVV10 relaxation in a fixed cell, 7 runs (8 atoms, 432 k-points): from 11 s (1 step) to 23 s (3 steps) on 16 vCPUs (AMD EPYC), summing to 1.8 min.", "r²SCAN+rVV10 finite-difference Γ-point phonons with their ground state, 3 runs (8 atoms, 432 k-points): 4.3 to 5.2 min each on 16 vCPUs (AMD EPYC), summing to 14 min.", "Together these used 4.3 vCPU-hours."]}}